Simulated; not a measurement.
{"material": "amorphous Si₅₆H₃₄N₁₀ at 2.216 g/cm³", "family": "covalent amorphous films", "design": {"base": "Si", "second": "N", "second_percent": 10, "third": "H", "third_percent": 34, "fourth": null, "fourth_percent": 0, "packing": 99}, "nominal_atomic_percent": {"H": 34.0, "N": 10.0, "Si": 56.0}, "method": "One cell of this glass, which learned potentials quenched from the melt and DFT then relaxed. One cell's values scatter about the glass's. Springs hindered gas molecules from forming while it was hot, and where there is Si they also hinder any O from bonding to C or H. The density is an input. So fast a quench leaves far more dangling bonds than a real film has, and the composition may really crystallise or unmix. VASP then calculated the cells in r²SCAN+rVV10 at one k-point, without spin. A cell counts as relaxed if no force is over 0.15 eV/Å. A learned potential proposes how the ions follow a strain or a field, and directions in which it slides are pinned. That can leave one cell's modulus a fifth too high. The moduli are Voigt's averages, an upper bound. Neighbours are counted within 0.4 Å of the sum of their covalent radii but not across four-membered rings, and their means are over the atoms other than hydrogen. The mean bond length averages each kind of bond's median, and leaves out bonds to hydrogen. The formation energy is from the elements' crystals and molecules, whose runs had their own cutoff and k-meshes, with no correction. The electrons' responses are plain r²SCAN's. The spectrum is of independent electrons on a finer mesh, with the empty bands raised by HSE06's shift. The index is at 633 nm, from ε∞ in a finite field, with that spectrum's dispersion. A defect's absorption can pull a cell's index below √ε∞.", "check_against_measurements": {"summary": "Against measurements on deposited films, at their measured densities, this method's mean error, and its root-mean-square error in a change, were: Young's modulus 15% high and 31% (9 cases, and 4 with no value); index 31% high and 76% (10 cases, and 7 with no value); dielectric constant κ 4% low and 23% (13 cases, and 1 with no value). Over amorphous materials of all sorts, they were 1% high and 2% for 50 bond lengths, and 1% high and 13% for 53 coordination numbers. The index did no better than predicting no change. No formation energy or thermal conductivity was compared.", "properties": {"Young's modulus": {"bar": "missed, with an error in a change of 31%, against a bar of 22% and 143% for predicting no change", "least_change_taken_as_resolved": "37%"}, "dielectric constant κ": {"bar": "missed, with an error in a change of 23%, against a bar of 15% and 40% for predicting no change", "least_change_taken_as_resolved": "27%"}, "mean bond length": {"bar": "missed, with an error in a change of 2.7% among films, against a bar of 2% and 22% for predicting no change", "least_change_taken_as_resolved": "4%"}, "mean coordination number": {"bar": "missed, with an error in a change of 13% (15% among films), against a bar of 10% and 69% for predicting no change", "least_change_taken_as_resolved": "17%"}}, "failed": {"refractive index": "an error in a change of 76%, against a bar of 3.5% and 18% for predicting no change"}}, "atoms_in_the_cell": {"H": 45, "N": 13, "Si": 74}, "density_g_per_cm3": 2.216, "youngs_modulus_gpa": 89.341, "mean_coordination": 3.851, "mean_bond_length_angstrom": 2.187, "formation_energy_ev_per_atom": 0.0, "pressure_gpa": 4.718, "bulk_modulus_gpa": 64.148, "shear_modulus_gpa": 35.232, "failures": [], "structure_from_the_learned_potential": {"cubic_cell_side_angstrom": 12.0, "positions_angstrom": {"H": [[10.387, 9.771, 0.503], [1.708, 4.306, 8.249], [6.496, 3.586, 5.974], [1.392, 1.579, 11.865], [10.326, 2.286, 8.94], [1.747, 3.262, 10.38], [8.265, 2.035, 2.771], [7.582, 2.352, 0.654], [8.626, 1.557, 10.217], [4.852, 1.734, 5.473], [4.79, 11.606, 2.882], [9.191, 3.46, 3.976], [7.058, 0.214, 0.885], [4.719, 1.526, 1.696], [9.06, 7.813, 0.26], [3.919, 4.559, 8.962], [5.432, 3.257, 8.059], [11.602, 3.807, 11.489], [9.292, 3.3, 11.336], [5.457, 1.323, 11.47], [11.936, 1.144, 7.755], [7.77, 11.633, 3.278], [3.154, 1.526, 9.914], [0.269, 3.414, 7.272], [2.158, 0.821, 7.885], [3.405, 2.462, 11.942], [10.43, 0.078, 1.038], [6.079, 1.208, 3.502], [0.113, 9.621, 2.087], [2.465, 9.508, 0.099], [10.26, 9.194, 10.449], [8.056, 11.767, 7.763], [6.022, 11.23, 4.921], [0.963, 0.315, 9.839], [2.164, 10.095, 10.198], [5.703, 10.498, 0.714], [6.191, 10.095, 2.399], [0.159, 0.315, 2.33], [8.049, 10.046, 1.211], [9.213, 10.357, 2.955], [5.271, 3.094, 10.304], [9.571, 10.929, 8.807], [7.005, 0.54, 10.401], [9.229, 10.317, 10.956], [7.743, 7.93, 5.807]], "N": [[10.953, 1.305, 11.166], [3.525, 11.781, 0.037], [9.545, 0.326, 1.456], [10.318, 1.053, 3.921], [10.161, 2.363, 6.342], [10.569, 2.877, 1.624], [10.183, 11.658, 6.229], [8.89, 11.238, 11.188], [7.833, 0.982, 5.496], [0.669, 11.18, 0.187], [2.54, 10.507, 2.382], [10.196, 11.711, 8.981], [7.856, 2.392, 7.885]], "Si": [[8.288, 11.424, 0.764], [4.215, 8.425, 11.354], [5.102, 5.741, 2.95], [0.651, 6.298, 10.23], [7.524, 5.689, 8.029], [11.845, 9.702, 0.611], [9.527, 2.863, 7.847], [0.756, 7.603, 0.127], [6.387, 5.954, 10.037], [2.873, 7.331, 0.981], [6.188, 3.759, 3.321], [1.872, 3.657, 1.624], [5.628, 8.507, 8.1], [7.181, 9.206, 9.726], [3.418, 10.34, 5.373], [9.586, 6.416, 0.251], [11.796, 0.093, 3.753], [11.653, 9.688, 4.13], [4.805, 10.662, 11.542], [7.31, 0.892, 7.167], [8.126, 5.358, 1.643], [6.239, 11.399, 9.891], [0.516, 0.6, 11.212], [2.601, 1.907, 3.33], [5.19, 0.29, 8.016], [10.038, 6.07, 4.8], [5.562, 4.192, 11.258], [9.647, 1.665, 2.477], [3.732, 5.59, 11.411], [6.805, 3.537, 1.081], [9.56, 1.041, 5.44], [2.283, 10.83, 0.709], [4.42, 2.803, 4.518], [10.506, 7.774, 3.335], [9.439, 8.383, 9.511], [11.822, 2.813, 5.984], [9.943, 10.005, 5.718], [2.828, 5.577, 2.552], [4.255, 1.322, 0.308], [6.66, 7.186, 6.512], [1.752, 4.435, 11.285], [6.718, 3.633, 7.444], [6.579, 7.09, 1.728], [3.297, 1.591, 8.438], [9.761, 5.153, 8.161], [11.686, 4.09, 2.244], [3.094, 3.87, 7.944], [2.7, 8.813, 2.835], [10.307, 6.238, 10.072], [4.266, 7.044, 9.457], [1.256, 7.029, 6.347], [4.926, 6.449, 5.175], [2.102, 7.207, 8.564], [8.742, 9.267, 3.835], [10.954, 6.608, 6.799], [6.883, 0.245, 4.267], [11.218, 11.871, 7.617], [10.507, 8.725, 7.522], [10.569, 2.822, 11.888], [11.728, 4.514, 4.467], [1.802, 5.515, 4.679], [4.478, 8.566, 4.341], [3.389, 11.661, 3.383], [4.172, 10.265, 7.549], [3.604, 4.58, 5.784], [6.509, 8.897, 3.207], [9.645, 0.522, 10.36], [0.479, 9.999, 7.529], [8.356, 4.685, 3.873], [6.416, 7.773, 11.481], [2.28, 9.554, 8.824], [1.394, 9.222, 5.533], [1.328, 1.2, 5.136], [11.41, 6.423, 1.609]]}}, "structure_relaxed_by_dft": {"cubic_cell_side_angstrom": 12.0, "positions_angstrom": {"H": [[10.378, 9.782, 0.554], [1.785, 4.401, 8.278], [6.691, 3.678, 5.867], [1.391, 1.595, 11.879], [10.31, 2.317, 8.97], [1.59, 3.186, 10.279], [8.253, 2.045, 2.754], [7.672, 2.296, 0.617], [8.579, 1.584, 10.3], [4.889, 1.744, 5.472], [4.805, 11.651, 2.982], [9.234, 3.409, 4.035], [7.079, 0.214, 0.965], [4.607, 1.548, 1.74], [9.018, 7.855, 0.265], [4.087, 4.581, 8.791], [5.387, 3.153, 7.764], [11.561, 3.872, 11.471], [9.273, 3.319, 11.298], [5.51, 1.265, 11.573], [11.937, 1.185, 7.772], [7.764, 11.543, 3.345], [3.195, 1.61, 9.945], [0.289, 3.458, 7.269], [2.142, 0.853, 7.949], [3.436, 2.45, 11.853], [10.471, 0.038, 1.122], [6.12, 1.189, 3.461], [0.162, 9.576, 2.052], [2.404, 9.522, 0.095], [10.298, 9.227, 10.453], [7.994, 11.688, 7.766], [5.985, 11.265, 4.967], [0.954, 0.314, 9.845], [2.213, 10.061, 10.267], [5.728, 10.576, 0.706], [6.139, 10.078, 2.353], [0.187, 0.316, 2.375], [8.076, 10.029, 1.249], [9.271, 10.447, 2.995], [5.541, 2.928, 10.152], [9.541, 10.964, 8.814], [7.007, 0.528, 10.45], [9.297, 10.334, 11.008], [7.691, 7.924, 5.849]], "N": [[10.946, 1.335, 11.154], [3.511, 11.785, 0.02], [9.565, 0.324, 1.477], [10.321, 1.088, 3.927], [10.161, 2.4, 6.356], [10.575, 2.889, 1.6], [10.191, 11.694, 6.236], [8.885, 11.237, 11.206], [7.834, 0.979, 5.51], [0.643, 11.205, 0.21], [2.616, 10.501, 2.365], [10.141, 11.771, 8.978], [7.842, 2.374, 7.889]], "Si": [[8.305, 11.417, 0.796], [4.238, 8.428, 11.426], [5.119, 5.686, 2.92], [0.63, 6.284, 10.233], [7.426, 5.674, 8.053], [11.842, 9.7, 0.602], [9.511, 2.881, 7.868], [0.743, 7.603, 0.108], [6.338, 5.909, 10.092], [2.854, 7.254, 0.94], [6.212, 3.706, 3.27], [1.883, 3.626, 1.558], [5.597, 8.491, 8.158], [7.188, 9.198, 9.773], [3.388, 10.266, 5.395], [9.542, 6.452, 0.231], [11.798, 0.115, 3.797], [11.619, 9.706, 4.185], [4.806, 10.671, 11.543], [7.308, 0.859, 7.177], [8.156, 5.315, 1.623], [6.24, 11.403, 9.899], [0.504, 0.62, 11.215], [2.567, 1.899, 3.362], [5.178, 0.292, 8.017], [10.001, 6.092, 4.762], [5.651, 4.013, 11.167], [9.651, 1.685, 2.476], [3.817, 5.412, 11.351], [6.872, 3.469, 1.044], [9.565, 1.078, 5.448], [2.268, 10.85, 0.703], [4.439, 2.786, 4.487], [10.496, 7.809, 3.322], [9.454, 8.425, 9.522], [11.821, 2.857, 5.983], [9.892, 10.039, 5.729], [2.85, 5.541, 2.501], [4.247, 1.318, 0.326], [6.599, 7.175, 6.529], [1.765, 4.365, 11.167], [6.728, 3.609, 7.354], [6.6, 7.061, 1.761], [3.302, 1.62, 8.466], [9.685, 5.178, 8.168], [11.702, 4.108, 2.199], [3.13, 3.897, 7.893], [2.841, 8.811, 2.687], [10.272, 6.255, 10.067], [4.206, 7.083, 9.511], [1.214, 7.036, 6.352], [4.914, 6.406, 5.135], [2.064, 7.211, 8.577], [8.732, 9.328, 3.813], [10.892, 6.613, 6.78], [6.881, 0.238, 4.285], [11.197, 11.92, 7.642], [10.471, 8.738, 7.512], [10.555, 2.853, 11.863], [11.697, 4.528, 4.427], [1.757, 5.573, 4.625], [4.467, 8.528, 4.341], [3.393, 11.663, 3.445], [4.147, 10.263, 7.577], [3.547, 4.565, 5.703], [6.498, 8.908, 3.19], [9.613, 0.545, 10.384], [0.432, 10.032, 7.64], [8.391, 4.617, 3.843], [6.434, 7.739, 11.524], [2.263, 9.568, 8.876], [1.305, 9.27, 5.651], [1.333, 1.223, 5.203], [11.379, 6.452, 1.596]]}}, "run_times": ["melt and quenches on learned NEPs in LAMMPS, and an anneal on PET-MAD-S 1.6, 6 runs (131 to 132 atoms): 3,626 to 6,502 s each on 4 vCPUs (AMD EPYC, Intel Xeon).", "r²SCAN+rVV10 relaxation in VASP, 6 runs (131 to 132 atoms): 619 to 3,631 s each on 16 vCPUs (AMD EPYC).", "r²SCAN response to a field in VASP, 4 runs (131 to 132 atoms): 948 to 3,359 s each on 16 vCPUs (AMD EPYC, Intel Xeon).", "r²SCAN+rVV10 force constants in VASP, 3 runs (131 to 132 atoms): 494 to 1,090 s each on 16 vCPUs (AMD EPYC, Intel Xeon).", "r²SCAN+rVV10 elastic constants in VASP, 6 runs (131 to 132 atoms): 899 to 2,842 s each on 16 vCPUs (AMD EPYC, Intel Xeon).", "HSE06 levels in VASP, 4 runs (131 to 132 atoms): 99 to 187 s each on 16 vCPUs (AMD EPYC, Intel Xeon).", "r²SCAN optical spectrum in VASP, 4 runs (131 to 132 atoms): 578 to 824 s each on 16 vCPUs (AMD EPYC, Intel Xeon).", "r²SCAN+rVV10 force constants in VASP, with no result: 529 s on 16 vCPUs (AMD EPYC)."]}